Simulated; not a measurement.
{"formula": "TiAu3Zn", "space_group": "C2/m", "property": "magnetic ground state among collinear orders", "method": {"name": "r²SCAN", "program": "dft", "known_error": "On metals with no moment on V to Ni or in an f shell in our tests, it told rightly whether a magnet has a net moment or is an antiferromagnet in 4 of 7, gave moments to 7 of 18 that have no magnetic order, and made weak magnets' moments several times too large. Its competing phases and elements may have used any of our builds. Put on one zero, their energies agreed within 0.13 meV per atom in nine of ten, but about one magnetic run in fifty ended in another state."}, "notes": ["The moments are spins alone, and a site's is that within a sphere whose radius is about 0.4 of its atom's shortest bond.", "A label such as Au2 counts that element's sites, in the structure's order.", "The values with spin–orbit coupling rest on a further run, with no atom moved and the spins started along c. All the others leave it out.", "The polarisation is averaged over about 0.1 eV.", "r²SCAN can give a metal moments that are too large, or that the real one lacks, and can choose the wrong order."], "caution": "Some of these results are doubtful; see the notes after them.", "values": {"magnetic_order": "ferromagnetic", "kind_of_order_is_decided_in_this_method": true, "net_moment_μB_per_formula_unit": 1.32, "magnetisation_T": 0.19, "site_moments_μB": {"Ti": 1.01, "Au2": 0.03, "Au3": 0.05}, "spin_polarisation_at_fermi_level_percent": 7, "with_spin_orbit": {"sizes_of_spin_moments_μB": {"Ti": 0.99}, "net_spin_moment_μB_per_formula_unit": 1.31}, "without_it_on_the_same_k_points": {"sizes_of_spin_moments_μB": {"Ti": 1.02}, "net_spin_moment_μB_per_formula_unit": 1.35}, "list_of_orders": [{"order": "parallel spins", "energy_meV_per_magnetic_atom": 0}, {"order": "spins opposed in none of the Ti–Ti pairs at 2.93 Å, none at 2.97 Å and all at 8.20 Å", "energy_meV_per_magnetic_atom": 7.2}, {"order": "spins opposed in 1/4 of the Ti–Ti pairs at 2.93 Å, none at 2.97 Å and 3/4 at 8.20 Å", "energy_meV_per_magnetic_atom": 35}, {"order": "spins opposed in none of the Ti–Ti pairs at 2.93 Å, all at 2.97 Å and none at 8.20 Å", "energy_meV_per_magnetic_atom": 53}, {"order": "spins opposed in all of the Ti–Ti pairs at 2.93 Å, none at 2.97 Å and none at 8.20 Å (0.6 μB on Ti)", "energy_meV_per_magnetic_atom": 124}]}, "structure": {"cell": {"a": 9.285, "b": 4.003, "c": 8.938, "beta": 94.21}, "sites": [["Ti", "4i", 0.1538, 0, 0.0593], ["Au", "4i", 0.0772, 0, 0.3673], ["Au", "4i", 0.2365, 0, 0.7497], ["Au", "4i", 0.4555, 0, 0.1479], ["Zn", "4i", 0.3632, 0, 0.4389]], "relaxed_in": "r²SCAN", "starting_structure": "a calculated one from the Alexandria database"}, "ground_state": {"method": "r²SCAN", "program": "dft", "energy_above_hull_meV_per_atom": 78}, "notes_on_the_results": {"notes": ["By their coarse meshes of k-points, the list's energies can be several meV off.", "This is the lowest state found from 12 collinear starts. The list's distances and energies, per Ti, are from rougher runs with fewer k-points, on the structure relaxed from parallel spins. With the two compared states relaxed and with the full k-points, the best other state lies 6.0 meV per Ti higher. The list leaves out further states, from +57 up."]}}